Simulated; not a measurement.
{"what": "The least recoil energy that knocks HCl off a surface, as in sputtering and in the ion step of plasma atomic layer etching", "surface": "bare α-quartz SiO₂(0001), closed by siloxane bridges, then modified (added HCl: 10 in the cell, or 7.0 per nm²)", "kick": "It's given to the group HCl, led by its Cl, along the outward normal.", "series": "Other records change the material, its ending, the modifier, its coverage, the kicked atoms or the angle.", "method": "Born–Oppenheimer molecular dynamics in plane-wave PAW DFT, with r²SCAN in VASP, a cutoff of 400 eV and no dipole correction. It has Γ alone, Gaussian smearing of 0.08 eV, whose free energy it follows, and the PAW files Cl, H, O and Si.", "search": "The kicked atoms are given one common velocity, and the rest start still, at 0 K. Velocity Verlet moves them on VASP's forces, with no thermostat and a time step that keeps each move under about 0.1 Å. As bonds stretch, the electrons are solved again from spin-polarised starts, and a lower state is taken. A trial near the threshold then goes back to about where that state became the lower. The energy that it still gains is added to the outward motion of the kicked atoms and their ligands. A trial ends once the leading atom has turned back, or has come clear, with whatever it carries, by 2.5 Å more than the covalent radii's sum and at least 4 Å, or by 0.8 Å less once it's over the whole slab and pulled by under 0.2 eV/Å. One that does neither in 1.6 ps or 700 steps, or that nears the slab's next image, counts as not leaving. One that is clear counts as leaving if it has energy to spare. That is its kinetic energy along the normal, less the binding that remains and the numerical drift of the total energy, of which a hot molecule, or one with atoms that weren't kicked, is charged only its rise's share. The binding comes from the slab and the fragment calculated apart, each neutral and as it stands. Kicks are tried until one that takes it off and one that doesn't lie within 6%. That assumes that a stronger kick never does less, which can fail where the atom runs into others or can take them with it. Where that seemed likely, a weaker kick was tried too.", "limits": "This is one site and one direction, and counts only the first flight. What leaves is taken to be neutral, and the electrons stay in their lowest state that was found. Their total spin is free to change, which a real flight may be too quick for, and would then cost more. There are no vibrations, which would spread the threshold, and no spin–orbit coupling, which would lower it for a heavy open-shell atom. It isn't the ion energy at which sputtering begins, since an ion passes on only part of its energy, and that has to be turned outwards.", "check_against_measurements": "Three thresholds in r²SCAN were checked against electron-beam damage. A threshold's largest part is the energy to free an atom, which was checked by 24 elements' cohesive energies, without zero-point or spin–orbit terms. In r²SCAN those are a mean of 0.36 eV (6%) off, and the differences between elements 0.51 eV (25%), of which 94% have the right sign. The three thresholds meet the marks that were set beforehand, and those differences miss theirs, of 20%. Neither check has a surface of this sort, so it's unchecked.", "slab": "Cl₁₀H₂₄O₇₇Si₃₅, over 144 Å². The slab was cut from the bulk crystal, with five planes of Si. Its lowest layers are held at the bulk's places, and their cut bonds are capped with OH. Its top was annealed with the learned potential PET-MAD-S 1.6, and r²SCAN+rVV10 then chose among several forms. Of the surface before its modification: Its highest filled level lies at its back. The modified layer is the lowest, in r²SCAN+rVV10 in our DFT code, of those that learned potentials proposed after 9,074 trial structures. A plasma leaves a layer that is less ordered, and often thicker. Its lattice is r²SCAN+rVV10's, from our DFT code. Its free atoms were relaxed in r²SCAN in VASP, to a largest force of 0.04 eV/Å.", "threshold_in_r²SCAN": {"no_threshold": "Every kick that was tried took the Cl off, down to 0.1972 eV, where the search stops, so the threshold is lower still."}, "the_kicked_atoms": {"about": "In r²SCAN, before the kick. Bonds are judged by distance, up to 1.25 times the covalent radii's sum, but none is counted between a compound's cations, and only one for an H on a non-metal. Bader's charges scatter by about 0.1 e between like atoms.", "kicked_mass_Da": 36.5, "depth_of_the_Cl_under_the_highest_atom_Å": 0.0, "bonds_to_the_rest_Å": "none", "bonds_within_the_group_Å": {"Cl–H": [1.3]}, "nearest_contact": "H–Cl, at 2.27 Å. With no bond by that rule, it may still be held by its charge or by hydrogen bonds.", "Bader_charges_e": {"the_kicked_Cl": -0.39, "the_whole_group": 0.0}, "the_slab's_gap_on_these_k_points_eV": 6.53}, "frozen_removal_energy": {"about": "The energy to take the kicked atoms far away with every atom frozen, theirs and the slab's, as single points on the r²SCAN structure. The slab and the free atoms are each neutral, and each the lowest that a few starting spins led to. The other methods start from r²SCAN's electronic states, and only rVV10 has long-range dispersion. Nothing relaxes, so it's more than a desorption energy.", "eV": {"r²SCAN": 0.26, "r²SCAN+rVV10": 0.35, "PBEsol": 0.31, "RPBE": 0.06, "HSE06": 0.2}, "the_methods": "agree that it costs energy", "spread_eV": 0.29, "spread_%_of_r²SCAN's": 111.5, "moments_in_r²SCAN_μB": {"free HCl": 0, "the slab that is left": 0.0}}, "trials_in_r²SCAN": [{"kick_eV": 0.1972, "outcome": "ClH(ClH)₂ leaves", "after_fs": 432, "steps_calculated": 288, "highest_rise_of_the_group's_centre_Å": 3.2, "kinetic_energy_along_the_normal_eV": 0.06, "binding_that_remains_eV": 0.05, "spare_eV": 0.01, "drift_of_the_total_energy_%_of_the_kick": 6.7}, {"kick_eV": 0.208, "outcome": "ClH(ClH)₂ leaves", "after_fs": 421, "steps_calculated": 281, "highest_rise_of_the_group's_centre_Å": 3.18, "kinetic_energy_along_the_normal_eV": 0.07, "binding_that_remains_eV": 0.05, "spare_eV": 0.01, "drift_of_the_total_energy_%_of_the_kick": 5.9}, {"kick_eV": 0.3467, "outcome": "ClH(ClH)₂ leaves, and is so stretched that it may come apart", "after_fs": 351, "steps_calculated": 234, "highest_rise_of_the_group's_centre_Å": 3.45, "kinetic_energy_along_the_normal_eV": 0.13, "binding_that_remains_eV": 0.05, "spare_eV": 0.07, "drift_of_the_total_energy_%_of_the_kick": 1.7}, {"kick_eV": 0.4042, "outcome": "ClH(ClH)₂ leaves, and is so stretched that it may come apart", "after_fs": 346, "steps_calculated": 231, "highest_rise_of_the_group's_centre_Å": 3.75, "kinetic_energy_along_the_normal_eV": 0.14, "binding_that_remains_eV": 0.06, "spare_eV": 0.09, "drift_of_the_total_energy_%_of_the_kick": 0.3}, {"kick_eV": 0.664, "outcome": "HCl leaves", "after_fs": 165, "steps_calculated": 110, "highest_rise_of_the_group's_centre_Å": 2.86, "kinetic_energy_along_the_normal_eV": 0.44, "binding_that_remains_eV": 0.09, "spare_eV": 0.35, "drift_of_the_total_energy_%_of_the_kick": 0.4}], "the_slowest_flight_that_left": {"about": "In r²SCAN, after the kick of 0.1972 eV. The rise, the kinetic energy and the pull are along the normal, for the centre of mass of the kicked atoms with any ligands that hung on them, less any that have broken away. Their moment is that within the PAW spheres, which hold only part of it.", "columns": ["fs", "rise_Å", "kinetic_energy_eV", "the_cell's_potential_energy_eV", "pull_back_eV_per_Å", "moment_μB"], "rows": [[49.3, 0.5, 0.19, 0.0, 0.03, 0.0], [100.3, 1.0, 0.17, 0.02, 0.07, 0.0], [157.3, 1.5, 0.13, 0.04, 0.09, 0.0], [226.3, 2.01, 0.08, 0.05, 0.09, 0.0], [314.8, 2.5, 0.05, 0.05, 0.0, 0.0], [403.3, 3.01, 0.08, 0.05, -0.06, 0.0]], "hardest_pull_eV_per_Å": 0.1, "at_a_rise_of_Å": 1.72, "as_ClH(ClH)₂_comes_clear": {"angle_from_the_normal_deg": 11, "kinetic_energy_of_its_sideways_motion_eV": 0.0, "kinetic_energy_of_its_rotation_and_vibration_eV": 0.1, "kinetic_energy_of_the_slab_eV": 0.0, "largest_move_of_an_atom_of_the_slab_Å": 0.45}}, "tests_of_the_method": {"The frozen removal energy in r²SCAN on a shifted 2×2 mesh": {"eV": 0.26, "difference_eV": 0.0, "difference_%": 0.0}}, "structure": {"about": "In Å, with atoms counted from 0.", "cell": [[12.878, 0.0, 0.0], [-6.439, 11.153, 0.0], [0.0, 0.0, 26.7]], "symbols": ["Si", "Si", "Si", "Si", "Si", "Si", "Si", "O", "O", "O", "O", "O", "O", "O", "O", "O", "O", "O", "O", "O", "O", "Si", "Si", "Si", "Si", "Si", "Si", "Si", "O", "O", "O", "O", "O", "O", "O", "O", "O", "O", "O", "O", "O", "O", "H", "H", "H", "H", "H", "H", "H", "H", "H", "H", "H", "H", "H", "H", "O", "O", "Si", "O", "O", "Si", "O", "O", "Si", "O", "H", "O", "O", "Si", "O", "O", "Si", "O", "O", "Si", "O", "H", "O", "O", "Si", "O", "O", "Si", "O", "O", "Si", "O", "H", "O", "O", "Si", "O", "O", "Si", "O", "O", "Si", "O", "H", "O", "O", "Si", "O", "O", "Si", "O", "O", "Si", "O", "O", "O", "Si", "O", "O", "Si", "O", "O", "Si", "O", "O", "O", "Si", "O", "O", "Si", "O", "O", "Si", "O", "Cl", "Cl", "H", "Cl", "Cl", "H", "Cl", "Cl", "Cl", "Cl", "Cl", "H", "H", "Cl", "H", "H"], "positions": [[-0.493, 2.562, 3.098], [-1.413, 7.342, 3.098], [4.106, 0.968, 3.098], [3.186, 5.748, 3.098], [2.267, 10.528, 3.098], [7.786, 4.155, 3.098], [6.866, 8.935, 3.098], [0.478, 3.7, 3.697], [-0.442, 8.48, 3.697], [5.077, 2.107, 3.697], [4.157, 6.887, 3.697], [9.677, 0.514, 3.697], [8.757, 5.293, 3.697], [-5.042, 10.073, 3.697], [-2.709, 11.097, 4.291], [2.81, 4.724, 4.291], [1.891, 9.504, 4.291], [7.41, 3.131, 4.291], [6.49, 7.911, 4.291], [-0.869, 1.538, 4.291], [-1.789, 6.317, 4.291], [-3.974, 10.299, 4.89], [1.545, 3.926, 4.89], [0.625, 8.706, 4.89], [6.144, 2.333, 4.89], [5.224, 7.113, 4.89], [10.744, 0.739, 4.89], [-3.054, 5.519, 4.89], [0.299, 1.628, 2.0], [-0.621, 6.408, 2.0], [4.898, 0.035, 2.0], [3.978, 4.815, 2.0], [3.058, 9.595, 2.0], [8.578, 3.222, 2.0], [7.658, 8.001, 2.0], [-1.658, 3.46, 2.441], [-2.578, 8.24, 2.441], [2.942, 1.867, 2.441], [2.022, 6.647, 2.441], [7.541, 0.274, 2.441], [6.621, 5.054, 2.441], [5.701, 9.833, 2.441], [0.004, 0.703, 2.009], [-0.916, 5.483, 2.009], [-1.836, 10.263, 2.009], [3.683, 3.89, 2.009], [2.764, 8.669, 2.009], [8.283, 2.296, 2.009], [7.363, 7.076, 2.009], [10.314, 3.192, 2.192], [-3.484, 7.972, 2.192], [2.035, 1.599, 2.192], [1.115, 6.379, 2.192], [6.634, 0.006, 2.192], [5.714, 4.786, 2.192], [4.794, 9.565, 2.192], [2.03, 2.519, 5.506], [-4.66, 11.144, 6.089], [1.752, 1.479, 6.712], [0.317, 1.733, 7.398], [2.883, 1.675, 7.847], [-0.446, 2.578, 8.547], [0.526, 3.703, 9.181], [3.739, -0.034, 9.737], [2.589, -1.0, 10.289], [2.37, 2.364, 10.635], [2.025, 1.76, 11.308], [1.11, 7.298, 5.502], [-5.587, 15.921, 6.085], [0.823, 6.256, 6.706], [-0.617, 6.51, 7.379], [1.953, 6.444, 7.843], [-1.371, 7.36, 8.532], [-0.39, 8.49, 9.14], [2.837, 4.749, 9.742], [1.691, 3.777, 10.299], [1.433, 7.138, 10.607], [1.274, 10.811, 14.444], [6.633, 0.927, 5.508], [-0.057, 9.55, 6.089], [6.344, -0.116, 6.711], [4.901, 0.131, 7.377], [7.461, 0.079, 7.865], [4.15, 0.968, 8.54], [5.143, 2.085, 9.159], [8.334, -1.613, 9.769], [7.178, -2.597, 10.299], [6.893, 0.777, 10.72], [6.836, 0.463, 11.633], [5.713, 5.707, 5.505], [-0.979, 14.33, 6.088], [5.43, 4.664, 6.708], [3.989, 4.915, 7.381], [6.556, 4.858, 7.85], [3.227, 5.754, 8.535], [4.208, 6.883, 9.152], [7.417, 3.169, 9.758], [6.264, 2.198, 10.313], [6.067, 5.582, 10.646], [5.691, 4.953, 11.28], [4.78, 10.484, 5.508], [-1.903, 19.108, 6.088], [4.494, 9.442, 6.711], [3.053, 9.687, 7.391], [5.617, 9.645, 7.855], [2.292, 10.523, 8.548], [3.281, 11.649, 9.167], [6.497, 7.961, 9.745], [5.358, 6.971, 10.283], [5.14, 10.367, 10.702], [10.307, 4.114, 5.51], [3.62, 12.738, 6.089], [10.028, 3.072, 6.715], [8.594, 3.324, 7.404], [11.159, 3.266, 7.852], [7.826, 4.168, 8.552], [8.802, 5.299, 9.174], [12.02, 1.574, 9.753], [10.878, 0.59, 10.281], [10.649, 3.98, 10.646], [9.388, 8.89, 5.5], [2.691, 17.518, 6.085], [9.1, 7.853, 6.706], [7.663, 8.119, 7.384], [10.229, 8.048, 7.842], [6.901, 8.959, 8.537], [7.866, 10.095, 9.165], [11.107, 6.361, 9.742], [9.961, 5.389, 10.295], [9.687, 8.729, 10.62], [9.154, 6.085, 12.057], [13.553, 11.938, 14.234], [7.545, -4.592, 11.31], [8.916, -2.276, 14.856], [5.483, 10.769, 14.588], [3.608, 9.506, 14.811], [1.8, -0.292, 12.053], [0.897, 4.482, 12.063], [6.327, -1.964, 12.043], [-2.868, 1.316, 12.027], [5.414, 2.965, 12.026], [4.954, 11.429, 13.612], [4.713, 9.687, 11.245], [4.511, 7.683, 12.021], [9.345, 8.145, 11.312], [10.289, 3.404, 11.334]], "held_atoms": [0, 1, 2, 3, 4, 5, 6, 7, 8, 9, 10, 11, 12, 13, 14, 15, 16, 17, 18, 19, 20, 21, 22, 23, 24, 25, 26, 27, 28, 29, 30, 31, 32, 33, 34, 35, 36, 37, 38, 39, 40, 41, 42, 43, 44, 45, 46, 47, 48, 49, 50, 51, 52, 53, 54, 55], "kicked_atoms": [133, 135], "direction_of_the_kick": [0, 0, 1], "moves_of_over_0.2_Å_by_the_end_of_the_trial_at_0.1972_eV": {"H 77": [0.16, 0.24, 1.93], "H 88": [-0.2, -0.29, -0.29], "Cl 131": [0.4, -0.28, 1.06], "Cl 133": [0.15, 1.11, 3.22], "Cl 134": [-0.71, -0.39, 0.57], "H 135": [0.0, 0.43, 2.43], "H 141": [-1.34, -0.59, 1.23]}}, "run_times": ["r²SCAN relaxation in VASP (146 atoms): 935 s on 32 vCPUs (Intel Xeon).", "single point in VASP (r²SCAN), 9 runs (140 to 146 atoms): 75 to 961 s each on 32 vCPUs (AMD EPYC, Intel Xeon).", "single points of a free atom or molecule in VASP, in several spin states (r²SCAN), 6 runs (2 to 6 atoms): 72 to 207 s each on 16 vCPUs (AMD EPYC, Intel Xeon).", "a leg of a r²SCAN trajectory in VASP, 9 runs (146 atoms): 1,638 to 4,560 s each on 32 vCPUs (AMD EPYC, Intel Xeon).", "single points in VASP (r²SCAN, r²SCAN+rVV10, PBEsol, RPBE), 2 runs (144 to 146 atoms): 152 to 176 s each on 32 vCPUs (AMD EPYC, Intel Xeon).", "single points of a free atom or molecule in VASP, in several spin states (r²SCAN, r²SCAN+rVV10, PBEsol, RPBE) (2 atoms): 69 s on 16 vCPUs (Intel Xeon).", "r²SCAN single point in VASP, with Bader's charges by critic2 (146 atoms): 134 s on 32 vCPUs (Intel Xeon).", "single points in VASP (r²SCAN, HSE06), 2 runs (144 to 146 atoms): 731 to 1,110 s each on 32 vCPUs (AMD EPYC).", "single points of a free atom or molecule in VASP, in several spin states (r²SCAN, HSE06) (2 atoms): 57 s on 16 vCPUs (Intel Xeon)."]}